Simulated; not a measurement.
{"formula": "Eu2P3O10", "space_group": "Cm", "property": "orbital make-up of the electronic states", "method": {"name": "r²SCAN, with Löwdin's projections of the states", "program": "our DFT code", "known_error": "In our tests on 61 crystals, our DFT code and VASP agreed within 0.05 eV on a centre and 1 point on a share nine times in ten, but another choice of orbitals often changes a share by 10 to 60% of itself, and typically moves a centre by 0.1 eV, or by 0.3 for an early metal's d and 0.7 for a metal's p."}, "notes": ["Our DFT code projects the states on free atoms' orbitals, made orthogonal by Löwdin's method, and our own script averages over energy, so counts and shares are approximate.", "A shell's centre is the mean energy of the middle 80% of its filled states, over all its element's atoms, and its marks are the means around their 10% and 90% points. Its count includes its share of the bonds, so a formally empty shell has one too.", "Energies are from the Fermi level, and states are counted down to −12 eV. A shell may have gaps between its marks, so its centre is a mean and needn't be a level. Weight in a distant band can pull a mark far out, and the centre too.", "Densities of states are of both spins, and are converged to about 5%, except beside narrow peaks and in dips. Those at the Fermi level are averaged over about 0.1 eV, so beside a steep edge they take in its tail.", "The rest of the states lies in shells that aren't named, such as most elements' outer s, or in no orbital, as between the atoms. Most metals' empty p shells aren't projected on, so their neighbours' counts and shares take in part of that weight.", "The d shell of Eu is wide enough to take in part of the neighbours' states, so its weight in the filled states and at the Fermi level can be too high.", "These states are calculated without spin–orbit coupling, which would split Eu 4f.", "The remaining notes are on the crystal's structure and ground state.", "r²SCAN can make the volume of a compound of divalent Eu 5% too small. It also binds trivalent Eu too weakly, by about 0.6 eV for each Eu atom beyond its usual error, in our test against measurement.", "r²SCAN can choose the wrong magnetic order in a metal."], "caution": "Some of these results are doubtful; see the notes after them.", "structure": {"cell": {"a": 5.479, "b": 14.542, "c": 4.806, "beta": 99.01}, "sites": [["Eu", "4b", 0, 0.1459, 0], ["P", "2a", 0.4458, 0, 0.7754], ["P", "4b", 0.0754, 0.3372, 0.4768], ["O", "2a", 0.2477, 0, 0.9611], ["O", "2a", 0.7118, 0, 0.9067], ["O", "4b", 0.138, 0.2753, 0.7321], ["O", "4b", 0.3078, 0.3847, 0.4202], ["O", "4b", 0.3848, 0.0854, 0.5714], ["O", "4b", 0.4123, 0.204, 0.224]], "relaxed_in": "r²SCAN", "starting_structure": "a guess, made by putting other elements into another crystal's structure, and relaxing or resizing it with learned potentials"}, "values": {"filled_shells": {"Eu 5d": {"electrons_per_atom": 0.9, "centre_eV": -5.56, "lower_mark_eV": -8.3, "upper_mark_eV": -3.3}, "Eu 4f": {"electrons_per_atom": 6.5, "centre_eV": -0.71, "lower_mark_eV": -1.0, "upper_mark_eV": -0.3}, "P 3p": {"electrons_per_atom": 1.0, "centre_eV": -7.28, "lower_mark_eV": -10.0, "upper_mark_eV": -4.8}, "O 2p": {"electrons_per_atom": 4.8, "centre_eV": -5.03, "lower_mark_eV": -8.2, "upper_mark_eV": -2.9}}, "states_at_the_fermi_level_per_eV_per_atom": 0.74, "mean_states_per_eV_per_atom_in_ranges_from_the_fermi_level": {"−1.5 to 0 eV": 0.58, "−0.3 to 0 eV": 0.23, "0 to 0.3 eV": 0.21, "0 to 1.5 eV": 0.043}, "shares_at_the_fermi_level_percent": {"Eu 4f": 97, "O 2p": 2, "the rest": 1}, "states_at_the_fermi_level_per_eV_per_atom_of_its_element": {"Eu 5d": 0.02, "Eu 4f": 5.41, "P 3p": 0.004, "O 2p": 0.022}}, "ground_state": {"method": "r²SCAN", "program": "our DFT code", "energy_above_hull_meV_per_atom": 0, "magnetic_order": "ferromagnetic", "kind_of_order_is_decided_in_this_method": false}, "notes_on_the_results": {"notes": ["What a shell has below the lowest energy that is counted, as in the 2s bands of N, O and F, is left out, so its count can be short. That limit may run through a band here, so the marks and centres of P 3p may depend on it.", "Within 1.5 eV of the Fermi level the density of states, per eV and atom and averaged over about 0.1 eV, is highest (2.00) at −0.95 eV. It stays above half of that from −1.03 to −0.83 eV. Within 1.5 eV of the Fermi level it is lowest (0.000) at the upper end of that range.", "The remaining notes are on the crystal's structure and ground state.", "Its Eu has a moment of about 6 μB, which marks it as trivalent, or nearly so. The real trivalent ion has no moment in its ground state, since its orbital moment, which is left out here, cancels its spin. r²SCAN also puts its one empty majority-spin 4f level at or just above the Fermi level, which closes any real gap or makes it far too narrow.", "The magnetic order is undecided, since the lowest states are too close to rank with confidence.", "r²SCAN puts europium's filled 4f states too high, which often closes a gap, and then makes its magnetic order unreliable. In that functional the crystal's electrons nearly fill whole bands, so the real one may well be a semiconductor."]}, "run_times": {"this_property": ["Our DFT code, r²SCAN single point with density of states (15 atoms, 392 k-points, 2,366-point k-mesh for the density of states, spin-polarised): 6.5 min on 16 vCPUs (Intel Xeon)."]}}